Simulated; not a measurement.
{"formula": "AuInS2", "space_group": "Pccm", "property": "relaxed structure and formation energy", "method": {"name": "r²SCAN+rVV10", "program": "our DFT code", "known_error": "On layered crystals in our tests, it missed measured formation enthalpies by 0.08 eV per atom and volumes by 1.9% on average. Its competing phases and elements may have used any of our builds. Put on one zero, their energies agreed within 0.13 meV per atom in nine of ten, but about one magnetic run in fifty ended in another state."}, "notes": ["A learned potential took the relaxation's first steps, and DFT finished it. No distortion of lower symmetry was looked for, except any that an order of spins or orbitals brings, so the crystal may be unstable against one.", "The values with spin–orbit coupling rest on a further run, with no atom moved. All the others leave it out. In our tests on six compounds, our DFT code and VASP differed by 0.01 eV per atom on average in the coupling's effect on the formation energy.", "The hull is built from a list of measured and predicted phases of these elements, in the same method. Most of those were relaxed by a learned potential and then loosely by DFT, which in a few left the potential's cell as it was.", "In our tests the cohesive energies of 22 transition metals missed by 0.4 eV per atom on average, and a compound carries its elements' errors in proportion.", "The formation energy is relative to fcc Au, fcc In and orthorhombic S₈.", "The gap in r²SCAN+rVV10 is typically 20 to 30% too narrow, by our tests."], "values": {"formation_energy_eV_per_atom": -0.475, "energy_above_hull_meV_per_atom": 34, "cohesive_energy_eV_per_atom": 3.63, "band_gap_eV": 1.47, "gap_is_direct": false, "least_direct_gap_eV": 2.04, "density_g_per_cm3": 6.56, "volume_Å3_per_atom": 23.79, "magnetic_order": "none", "formation_energy_with_spin_orbit_eV_per_atom": -0.463, "band_gap_with_spin_orbit_eV": 1.37, "least_direct_gap_with_spin_orbit_eV": 1.85, "dimensions_of_bonding": 2, "is_polar": false, "nearest_neighbours_Å": {"Au–S": 2.3, "In–S": 2.51}, "neighbours": {"Au": "2 S at 2.30 Å (180° apart)", "In": "4 S at 2.51 Å [InS₄ tetrahedron, angles 97 to 119°]", "S": "1 Au at 2.30 Å and 2 In at 2.51 Å"}, "shortest_distances_of_other_pairs_Å": {"Au–Au": 3.31, "In–In": 3.31, "Au–In": 3.71}, "lowest_mixture_of_other_formulas": [{"formula": "In2S3", "space_group": "I4_1/amd", "share_of_atoms": 0.625, "formation_energy_eV_per_atom": -0.772, "structure_is_from": "the Materials Project"}, {"formula": "AuS", "space_group": "C2/m", "share_of_atoms": 0.25, "formation_energy_eV_per_atom": -0.089, "structure_is_from": "our own calculations"}, {"formula": "Au", "share_of_atoms": 0.125}], "energy_above_that_mixture_meV_per_atom": 30}, "structure": {"cell": {"a": 4.32, "b": 6.647, "c": 6.628}, "sites": [["Au", "2a", 0, 0, 0], ["In", "2g", 0, 0.5, 0.25], ["S", "4q", 0.2929, 0.2898, 0]], "relaxed_in": "r²SCAN+rVV10", "before_relaxation": {"source": "a calculated one from the Alexandria database", "space_group": "Pccm", "cell": {"a": 4.92, "b": 6.559, "c": 6.793}, "sites": [["Au", "2a", 0, 0, 0], ["In", "2g", 0, 0.5, 0.25], ["S", "4q", 0.2655, 0.2939, 0]]}}, "notes_on_the_results": {"notes": ["Through its 4 S, In shares edges with 2 In. That count leaves out Au.", "The strongest bonds, judged by their lengths, form layers, and the shortest contact between those is S–S at 3.32 Å.", "The crystal lies 34 meV per atom above another structure of this formula, one from OQMD in space group R-3m. That structure has a formation energy of −0.509 eV per atom and 23.4 Å³ per atom, and is listed with 4 atoms in its primitive cell. On its own mesh of k-points, that structure's gap is 1.3 eV in r²SCAN+rVV10.", "No moments survive from a start with parallel spins.", "The band gap is indirect, from the zone-boundary point k = (0, 0.5, 0) to Γ. The least direct gap lies at Γ. Here k is in the reciprocal axes of the conventional cell."]}, "run_times": {"relaxation_and_ground_state": ["The learned potential PET-MAD, first guess at the structure, which DFT may not use (8 atoms): 12 s on 4 vCPUs (AMD EPYC).", "Our DFT code, r²SCAN+rVV10 single point, 2 runs (8 atoms): 7 s (45 k-points) and 10 s (48 k-points, spin-polarised) on 4 vCPUs (AMD EPYC).", "Our DFT code, r²SCAN+rVV10 relaxation, 2 runs (8 atoms): 15 s (54 k-points, 6 steps) and 17 s (48 k-points, 8 steps) on 4 vCPUs (AMD EPYC).", "Our DFT code, r²SCAN+rVV10 relaxation (8 atoms, 192 k-points, 6 steps): 14 s on 16 vCPUs (AMD EPYC).", "Our DFT code, r²SCAN+rVV10 single point with band energies, 2 runs (8 atoms, 54 k-points): 9 s (bands at 15 k-points) and 15 s (bands at 87 k-points) on 4 vCPUs (AMD EPYC).", "Our DFT code, r²SCAN+rVV10+SOC single point with band energies (8 atoms, 45 k-points, bands at 12 k-points): 7 s on 16 vCPUs (AMD EPYC).", "Together these used 11 vCPU-minutes."]}}